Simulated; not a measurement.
{"formula": "Ba2SnSbAs", "space_group": "P2_1/m", "property": "band gap", "method": {"name": "HSE06, without phonons or spin–orbit coupling, but for the values that name the coupling", "program": "dft"}, "notes": ["The change that spin–orbit coupling makes to the gap is from HSE06 made self-consistent with it.", "Coordinates of k are in the reciprocal axes of the conventional cell."], "structure": {"cell": {"a": 7.517, "b": 4.628, "c": 11.567, "beta": 107.7}, "sites": [["Ba", "2e", 0.1732, 0.25, 0.3837], ["Ba", "2e", 0.7651, 0.25, 0.0085], ["Sn", "2e", 0.315, 0.25, 0.7782], ["Sb", "2e", 0.6734, 0.25, 0.3732], ["As", "2e", 0.9818, 0.25, 0.8183]], "relaxed_in": "r²SCAN+rVV10", "starting_structure": "a calculated one from the Alexandria database"}, "values": {"band_gap_eV": 0.3, "gap_type": "indirect", "valence_top_at": "zone-boundary point k = (0, 0, 0.5)", "conduction_bottom_at": "zone-boundary point k = (0.5, 0, 0)", "least_direct_gap_eV": 0.8, "least_direct_gap_at": "zone-boundary point k = (0.5, 0, 0)", "band_gap_with_spin_orbit_eV": 0.27, "least_direct_gap_with_spin_orbit_eV": 0.76}, "ground_state": {"method": "r²SCAN+rVV10", "program": "dft", "energy_above_hull_meV_per_atom": 58, "band_gap_eV": 0.09, "band_gap_with_spin_orbit_eV": 0.07, "magnetic_order": "none"}, "notes_on_the_results": {"on_the_method": {"known_error": "In our tests on 27 semiconductors to which it gave under 1 eV, HSE06 missed the measured gap by 0.2 eV on average."}}, "run_times": {"this_property": ["HSE06 single point with band energies, 3 runs (10 atoms): from 18 s (12 k-points, bands at 2 k-points) to 36 s (36 k-points, bands at 5 k-points) on 16 vCPUs (AMD EPYC), summing to 86 s.", "HSE06+SOC single point with band energies (10 atoms, 12 k-points, bands at 2 k-points): 2.0 min on 16 vCPUs (AMD EPYC).", "Together these used 55 vCPU-minutes."]}}